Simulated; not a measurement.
{"formula": "Ba2PbO4", "space_group": "I4/mmm", "property": "refractive index and optical absorption", "method": {"name": "r²SCAN by independent particles, moved to HSE06's gap, without excitons, local fields, phonons or spin–orbit coupling", "program": "dft", "known_error": "In our tests on 54 crystals with direct gaps over 1.2 eV, it missed the refractive index measured below the gap by 3% on average, while Abbe numbers were about a quarter too high, and absorption near the edge was often only half the measured."}, "notes": ["If p, d or f levels of Pb form a band edge, spin–orbit coupling mixes them, which can brighten a weak or forbidden transition, though not one that parity forbids.", "The onsets share the error of HSE06's gap. In our tests on 150 semiconductors to which it gave 1 to 4 eV, HSE06 missed the measured gap by 0.3 eV on average, and was up to about 1 eV too narrow in ionic ones.", "The remaining notes are on the crystal's structure and ground state.", "The gap in r²SCAN is typically 20 to 30% too narrow, by our tests."], "caution": "Some of these results are doubtful; see the notes after them.", "structure": {"cell": {"a": 4.328, "c": 13.273}, "sites": [["Ba", "4e", 0, 0, 0.3555], ["Pb", "2a", 0, 0, 0], ["O", "4c", 0, 0.5, 0], ["O", "4e", 0, 0, 0.1625]], "relaxed_in": "r²SCAN", "starting_structure": "a measured one from the Crystallography Open Database"}, "values": {"refractive_index_at_long_wavelengths": 2.09, "electronic_permittivity": 4.36, "refractive_index_at_589_nm": 2.17, "refractive_index_at_589_nm_by_polarisation": {"across c": 2.14, "along c": 2.24}, "birefringence_at_long_wavelengths": 0.084, "birefringence_at_589_nm": 0.102, "abbe_number": null, "onset_of_direct_absorption_at_1_per_μm_eV": 3.13, "onset_above_band_gap_eV": 0.7, "onset_of_direct_absorption_at_10_per_μm_eV": 3.49, "direct_absorption_at_589_nm_per_μm": 0, "efficiency_of_an_ideal_solar_cell_0.5_μm_thick_by_direct_absorption_percent": 2.4}, "measured": ["The measured optical gap is 1.45 eV, from a Tauc plot, at an unstated temperature, by diffuse reflectance, on a powder, taken here to be of the form with space group I4/mmm (Xiong et al., arXiv:2102.01154, 2021).", "A measured optical gap includes the effect of vibrations, which usually narrow it, by as much as 1 eV in the widest gaps. The exciton's binding lowers it too, and only some calculations include that. It can lie above a calculated one where the gap is indirect or forbidden, or where it is read from a Tauc plot, which depends on the kind of transition that is assumed."], "ground_state": {"method": "r²SCAN", "program": "dft", "energy_above_hull_meV_per_atom": 0, "magnetic_order": "none"}, "notes_on_the_results": {"notes": ["Every transition is moved up by 0.86 eV, which makes the least direct gap 3.11 eV, as in HSE06. The band gap in HSE06 is 2.43 eV, and without phonons nothing is absorbed between the two.", "The transition across r²SCAN's least direct gap, at Γ, is weak: its Kane energy 2|p|²/m is 0.78 eV, as a mean over polarisations (1.2 across c and 0.00 along c). That is summed over the 2 transitions within about 0.03 eV of the lowest. The first transition at that point whose mean Kane energy is 1 eV or more lies 0.12 eV higher.", "The polarisations' onsets lie close together: their spread, from where one reaches 1 per μm to where all do, is 0.02 eV.", "Up to 10 eV, the mean ε₂, smoothed, has peaks of 2.5 at 4.4 eV, 3.3 at 5.8 eV, 5.1 at 7.1 eV and 4.2 at 8.8 eV.", "The mean index rises by 0.0801 from 656 to 486 nm, for an Abbe number of 14.7, which doesn't count, since with phonons the crystal would absorb some of that light across its indirect gap.", "Sunlight (AM1.5G) offers 7.2 mA/cm² above the band gap of 2.43 eV, of which a film 500 nm thick on a mirror, with no reflection at its front, absorbs 1.3 by direct transitions. With only the radiative loss of a perfect absorber with that gap, a film's efficiency would be 2.4%. With so indirect a gap a real film also absorbs with a phonon's help, as silicon does, and could be far more efficient.", "The remaining notes are on the crystal's structure and ground state.", "Learned potentials relaxed some other structures of this formula and put them higher, and DFT didn't calculate them, so one may still be lower."]}, "run_times": {"this_property": ["HSE06 single point with band energies (7 atoms, 72 k-points, bands at 3 k-points): 11 s on 16 vCPUs (AMD EPYC).", "r²SCAN single point with independent-particle optics, 2 runs (7 atoms, 147 k-points): 7 s (1 k-point for the optics, 22 empty bands) and 1.9 min (36 empty bands) on 4 vCPUs (AMD EPYC).", "Together these used 11 vCPU-minutes."]}}